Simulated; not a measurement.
{"formula": "RbCaInCl6", "space_group": "P-31c", "property": "band gap", "method": {"name": "HSE06, without phonons or spin–orbit coupling, but for the values that name the coupling", "program": "dft"}, "values": {"band_gap_eV": 5.4, "gap_type": "direct", "valence_top_at": "Γ", "conduction_bottom_at": "Γ", "least_direct_gap_eV": 5.4, "band_gap_with_spin_orbit_eV": 5.39}, "structure": {"cell": {"a": 6.881, "c": 13.81}, "sites": [["Rb", "2b", 0, 0, 0], ["Ca", "2c", "1/3", "2/3", 0.25], ["In", "2d", "2/3", "1/3", 0.25], ["Cl", "12i", 0.0216, 0.3825, 0.643]], "relaxed_in": "r²SCAN+rVV10", "starting_structure": "a calculated one from the Alexandria database"}, "ground_state": {"method": "r²SCAN+rVV10", "program": "dft", "energy_above_hull_meV_per_atom": 23, "band_gap_eV": 4.54, "magnetic_order": "none"}, "notes_on_the_results": {"notes": ["The valence bands are as high at M, to within 0.01 eV.", "The gap with spin–orbit coupling is HSE06's, less the 0.01 eV that the coupling takes from the gap in r²SCAN on this structure."], "on_the_method": {"known_error": "In our tests on ten ionic halides to which it gave 4 to 6 eV, HSE06 was 1.1 to 2.6 eV narrower than the measured band gap."}}, "run_times": {"this_property": ["HSE06 single point with band energies (18 atoms, 12 k-points, bands at 2 k-points): 25 s on 16 vCPUs (Intel Xeon).", "r²SCAN single point, 2 runs (18 atoms): 19 s (32 k-points) and 25 s (75 k-points) on 4 vCPUs (Intel Xeon).", "r²SCAN single point with band energies (18 atoms, 32 k-points, bands at 29 k-points): 17 s on 16 vCPUs (Intel Xeon).", "r²SCAN single point with band energies (18 atoms, 32 k-points, bands at 10 k-points): 26 s on 4 vCPUs (Intel Xeon).", "r²SCAN+SOC single point with band energies (18 atoms, 32 k-points, with a search for the band edges over many further k-points): 30 s on 16 vCPUs (Intel Xeon).", "Together these used 24 vCPU-minutes.", "Of these, the runs added for a study of the band edges with spin–orbit coupling (methods run: r²SCAN, r²SCAN+SOC) used 17 vCPU-minutes.", "A calculation may also rest on runs that weren't added for it."]}}